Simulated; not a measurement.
{"formula": "La7Pd2Ag2", "space_group": "Imm2", "property": "relaxed structure and formation energy", "method": {"name": "r²SCAN", "program": "dft", "known_error": "On alloys and other crystals with few anions or none in our tests, it missed measured formation enthalpies by 0.05 eV per atom and volumes by 1.5% on average. Its competing phases and elements may have used any of our builds. Put on one zero, their energies agreed within 0.13 meV per atom in nine of ten, but about one magnetic run in fifty ended in another state."}, "notes": ["A learned potential took the relaxation's first steps, and DFT finished it. No distortion of lower symmetry was looked for, except any that an order of spins or orbitals brings, so the crystal may be unstable against one.", "The hull is built from a list of measured and predicted phases of these elements, in the same method. Most of those were relaxed by a learned potential and then loosely by DFT, which in a few left the potential's cell as it was.", "In our tests the cohesive energies of 22 transition metals missed by 0.4 eV per atom on average, and a compound carries its elements' errors in proportion.", "The states at the Fermi level are averaged over about 0.1 eV.", "A label such as La1 counts that element's sites, in the structure's order.", "The formation energy is relative to double hcp La, fcc Pd (ferromagnetic in r²SCAN, unlike the real metal; the moments lower that metal by about 10 meV per Pd atom) and fcc Ag.", "Our list of phases has no other structure of this formula, so none was compared.", "r²SCAN can give a metal moments that are too large, or that the real one lacks, and can choose the wrong order."], "caution": "Some of these results are doubtful; see the notes after them.", "values": {"formation_energy_eV_per_atom": -0.38, "energy_above_hull_meV_per_atom": 41, "cohesive_energy_eV_per_atom": 4.15, "band_gap_eV": 0.0, "states_at_fermi_level_per_eV_per_atom": 0.88, "unenhanced_sommerfeld_coefficient_mJ_per_K2_per_mol_of_atoms": 2.08, "density_g_per_cm3": 6.84, "volume_Å3_per_atom": 30.93, "magnetic_order": "antiferromagnetic", "kind_of_order_is_decided_in_this_method": true, "net_moment_μB_per_formula_unit": 0.0, "dimensions_of_bonding": 3, "is_polar": true, "nearest_neighbours_Å": {"La–Pd": 2.96, "La–Ag": 3.15}, "neighbours": {"La1": "3 Ag (2 at 3.19 and 1 at 3.64 Å, the nearest two 78° apart), 10 La (4 at 3.88, 4 at 3.96 and 2 at 4.03 Å) and 2 Pd at 4.04 Å", "La2": "2 Pd at 3.07 Å, 3 Ag (2 at 3.23 and 1 at 3.27 Å) and 8 La at 3.75 to 4.15 Å", "La3": "3 Pd (2 at 2.96 and 1 at 3.32 Å, the nearest two 86° apart), 1 Ag at 3.46 Å and 10 La at 3.75 to 4.03 Å", "La4": "2 Pd at 3.12 Å, 2 Ag at 3.15 Å and 9 La at 3.77 to 4.15 Å [1 more Pd at 4.09 Å]", "Pd": "7 La at 2.96 to 3.32 Å", "Ag1": "7 La (4 at 3.15, 2 at 3.27 and 1 at 3.64 Å)", "Ag2": "8 La (2 at 3.19, 4 at 3.23 and 2 at 3.46 Å)"}, "lowest_mixture_of_other_formulas": [{"formula": "La7Pd3", "space_group": "P6_3mc", "share_of_atoms": 0.606, "formation_energy_eV_per_atom": -0.534, "structure_is_from": "the Materials Project"}, {"formula": "LaAg", "space_group": "Pnma", "share_of_atoms": 0.303, "formation_energy_eV_per_atom": -0.268, "structure_is_by_analogy": true}, {"formula": "La2Ag", "space_group": "Pnma", "share_of_atoms": 0.091, "formation_energy_eV_per_atom": -0.181, "structure_is_by_analogy": true}], "energy_above_that_mixture_meV_per_atom": 41}, "structure": {"cell": {"a": 4.032, "b": 16.458, "c": 10.257}, "sites": [["La", "2a", 0, 0, 0], ["La", "4d", 0, 0.1214, 0.3928], ["La", "4d", 0, 0.3087, 0.6009], ["La", "4d", 0, 0.3671, 0.2454], ["Pd", "4d", 0, 0.2382, 0.904], ["Ag", "2a", 0, 0, 0.6455], ["Ag", "2b", 0, 0.5, 0.7415]], "relaxed_in": "r²SCAN", "before_relaxation": {"source": "a calculated one from the Alexandria database", "space_group": "Imm2", "cell": {"a": 4.016, "b": 16.426, "c": 10.263}, "sites": [["La", "2a", 0, 0, 0], ["La", "4d", 0, 0.123, 0.3979], ["La", "4d", 0, 0.3103, 0.6084], ["La", "4d", 0, 0.3673, 0.2508], ["Pd", "4d", 0, 0.2357, 0.9089], ["Ag", "2a", 0, 0, 0.6449], ["Ag", "2b", 0, 0.5, 0.7457]]}}, "notes_on_the_results": {"notes": ["In its magnetic order, a distortion strains the crystal by up to 1.0% and shifts atoms by up to 0.06 Å, which is averaged out in the structure that is given."]}, "run_times": {"relaxation_and_ground_state": ["The learned potential PET-MAD, first guess at the structure, which DFT may not use (11 atoms): 14 s on 4 vCPUs (AMD EPYC).", "r²SCAN single point, 2 runs (11 atoms): 23 s (135 k-points, light settings) and 72 s (40 k-points, spin-polarised) on 4 vCPUs (AMD EPYC).", "r²SCAN single point, 10 runs (spin-polarised): from 36 s (11 atoms, 135 k-points, light settings) to 9.7 min (22 atoms, 80 k-points, light settings) on 16 vCPUs (AMD EPYC), summing to 29 min.", "r²SCAN relaxation, 2 runs (spin-polarised): 74 s (11 atoms, 135 k-points, 5 steps) and 5.2 min (22 atoms, 80 k-points, 8 steps) on 16 vCPUs (AMD EPYC).", "r²SCAN single point with band energies (22 atoms, 225 k-points, bands at 131 k-points, spin-polarised): 11 min on 16 vCPUs (AMD EPYC).", "Together these used 12 vCPU-hours."]}}